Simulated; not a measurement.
{"formula": "Th4AmO10", "space_group": "I4/mmm", "property": "Bader charges", "method": {"name": "r²SCAN, with Bader's analysis of the density", "program": "our DFT code", "known_error": "In our tests on over 100 crystals, our DFT code's and VASP's mean charges of an element differed by 0.01 e in the median, and by about 0.3 e at most, in perchlorates, where our DFT code's match a calculation with all the electrons."}, "notes": ["Sites are numbered by element in the order of the structure's list, and are given only where an element's atoms differ by 0.05 e or more.", "A Bader charge is not an oxidation state: in a salt it's usually smaller, and in an alloy it also counts how the atoms share the space.", "Our own script averages the atoms' charges, and gives any maximum of the density on a bond between two like atoms of a non-metal or metalloid to those atoms.", "Electrons between the atoms, as in an electride, count as an atom's unless the density has a maximum there.", "The values leave out spin–orbit coupling.", "The remaining notes are on the crystal's structure and ground state.", "Nearly all the compounds of Am from which the hull is built are copies of like elements' compounds, so a missing competing phase is likelier than usual.", "A partly filled 5f shell has several states in r²SCAN, and a calculation can end in one that is up to 0.1 eV per atom above the lowest, with another gap and another ranking of the magnetic orders. In our tests against measurement, r²SCAN bound trivalent americium too weakly, by about 0.8 eV for each Am atom, and tetravalent by 0.4. So it can make americium divalent where it really isn't.", "r²SCAN can give a metal moments that are too large, or that the real one lacks, and can choose the wrong order."], "caution": "The crystal's structure or ground state is in some doubt; see the notes after the results.", "values": {"mean_charges_e": {"Th": 2.77, "Am": 2.37, "O": -1.35}, "charges_of_unlike_sites_e": {"O1": -1.39, "O2": -1.29, "O3": -1.38}, "mean_basin_volumes_Å3": {"Th": 17.0, "Am": 15.7, "O": 13.1}}, "structure": {"cell": {"a": 3.929, "c": 27.869}, "sites": [["Th", "4e", 0, 0, 0.1995], ["Th", "4e", 0, 0, 0.4016], ["Am", "2a", 0, 0, 0], ["O", "4d", 0, 0.5, 0.25], ["O", "8g", 0, 0.5, 0.0482], ["O", "8g", 0, 0.5, 0.149]], "relaxed_in": "r²SCAN", "starting_structure": "a guess, made by putting other elements into another crystal's structure, with its cell estimated from like compounds, by learned potentials and a fit to DFT's volumes"}, "ground_state": {"method": "r²SCAN", "program": "our DFT code", "energy_above_hull_meV_per_atom": 21, "magnetic_order": "ferromagnetic", "kind_of_order_is_decided_in_this_method": false}, "notes_on_the_results": {"notes": ["The remaining notes are on the crystal's structure and ground state.", "The ground state's moments on americium are the spins alone, without the orbital moments that spin–orbit coupling brings. The real moments on americium, and their order, may be quite different, or they may vanish.", "The magnetic order is undecided, since the lowest states are too close to rank with confidence.", "The ground state's Fermi level lies about 0.5 eV below a gap of about 0.4 eV, with 1 hole between them for every 15 atoms. r²SCAN puts the filled 5f levels of americium too high and the empty ones too low, which can close a gap, and then makes its magnetic order unreliable. Such salts are usually insulators, so the real crystal may well have a gap.", "Spin–orbit coupling takes the ground state's density of states at the Fermi level from 0.11 to 0.14 per eV per atom."]}, "run_times": {"this_property": ["Our DFT code, r²SCAN single point with Bader charges (15 atoms, 648 k-points, spin-polarised): 81 s on 16 vCPUs (Intel Xeon)."]}}